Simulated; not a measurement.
{"formula": "C14H15ClO2", "space_group": "P2_1", "property": "relaxed structure and formation energy", "method": {"name": "r²SCAN+rVV10", "program": "dft", "known_error": "On molecular and organic crystals with hydrogen in our tests, none with a Hubbard U, it put 14 formation energies 0.1 eV per atom below their measured enthalpies, and made volumes 5% too small, on average. Its competing phases and elements may have used any of our builds. Put on one zero, their energies agreed within 0.13 meV per atom in nine of ten, but about one magnetic run in fifty ended in another state."}, "notes": ["The hull is built from a list of measured and predicted phases of these elements, in the same method. Most of those were relaxed by a learned potential and then loosely by DFT, which in a few left the potential's cell as it was.", "The formation energy leaves out zero-point energy, which matters with so much hydrogen.", "The cohesive energy is relative to free atoms, and not to free molecules.", "An organic compound can lie far above the hull and still keep, since its bonds change only over high barriers.", "The groups are judged by their atoms' distances, and leave out bonds to metals.", "A label such as C1 counts that element's sites, in the structure's order.", "The formation energy is relative to graphite, H₂ molecules, O₂ molecules and Cl₂ molecules.", "Our list of phases has no other structure of this formula, so none was compared.", "In a crystal of molecules, the gap in r²SCAN+rVV10 was typically 35 to 45% narrower than by G₀W₀ in our tests."], "structure": {"cell": {"a": 6.434, "b": 6.304, "c": 14.415, "beta": 96.24}, "sites": [["C", "2a", 0.014, -0.0055, 0.1441], ["C", "2a", 0.0185, 0.8932, 0.3151], ["C", "2a", 0.0168, 0.1495, 0.6876], ["C", "2a", 0.0292, 0.5692, 0.4125], ["C", "2a", 0.0776, 0.5, 0.7725], ["C", "2a", 0.0892, 0.5734, 0.9384], ["C", "2a", 0.1329, 0.5386, 0.2524], ["C", "2a", 0.2457, 0.6368, 0.4501], ["C", "2a", 0.253, 0.9379, 0.3416], ["C", "2a", 0.2719, 0.5992, 0.7727], ["C", "2a", 0.2866, 0.661, 0.9369], ["C", "2a", 0.3611, 0.5795, 0.2939], ["C", "2a", 0.3669, 0.7324, 0.3776], ["C", "2a", 0.3773, 0.6806, 0.8542], ["H", "2a", 0.0259, 0.3953, 0.4151], ["H", "2a", 0.0187, 0.5625, 1.0032], ["H", "2a", 0.0614, 0.4544, 0.6271], ["H", "2a", 0.0819, 0.1259, 0.5407], ["H", "2a", 0.0994, 0.3691, 0.2514], ["H", "2a", 0.1064, 0.5933, 0.1802], ["H", "2a", 0.1674, 0.9255, 0.1418], ["H", "2a", 0.1789, 0.1154, 0.7144], ["H", "2a", 0.3262, 0.9851, 0.2792], ["H", "2a", 0.3406, 0.6122, 0.7075], ["H", "2a", 0.4205, 0.1221, 0.4301], ["H", "2a", 0.4395, 0.4315, 0.3162], ["H", "2a", 0.4514, 0.652, 0.2421], ["H", "2a", 0.4731, 0.2689, 0.5933], ["H", "2a", 0.5298, 0.754, 0.8545], ["O", "2a", 0.2717, 0.1035, 0.4081], ["O", "2a", 0.3135, 0.6174, 0.5326], ["Cl", "2a", 0.4297, 0.7348, 0.041]], "relaxed_in": "r²SCAN+rVV10", "before_relaxation": {"source": "a measured one from the Crystallography Open Database", "space_group": "P2_1", "cell": {"a": 6.538, "b": 6.453, "c": 14.542, "beta": 97.29}, "sites": [["C", "2a", 0.0084, 0, 0.1474], ["C", "2a", 0.0158, 0.8834, 0.3155], ["C", "2a", 0.0209, 0.1453, 0.69], ["C", "2a", 0.0266, 0.5607, 0.4088], ["C", "2a", 0.0809, 0.4963, 0.7704], ["C", "2a", 0.0897, 0.594, 0.9322], ["C", "2a", 0.1224, 0.5402, 0.2491], ["C", "2a", 0.2416, 0.6239, 0.4475], ["C", "2a", 0.2486, 0.9237, 0.3423], ["C", "2a", 0.2686, 0.5962, 0.7694], ["C", "2a", 0.2789, 0.683, 0.9293], ["C", "2a", 0.3502, 0.5747, 0.2921], ["C", "2a", 0.3588, 0.7218, 0.376], ["C", "2a", 0.3703, 0.6891, 0.8479], ["H", "2a", 0.0151, 0.4077, 0.4082], ["H", "2a", 0.0267, 0.5965, 0.9876], ["H", "2a", 0.0547, 0.4351, 0.6318], ["H", "2a", 0.0736, 0.1166, 0.552], ["H", "2a", 0.0922, 0.3899, 0.2449], ["H", "2a", 0.1001, 0.5991, 0.1858], ["H", "2a", 0.1391, 0.9368, 0.1458], ["H", "2a", 0.1679, 0.116, 0.7147], ["H", "2a", 0.3079, 0.9742, 0.2863], ["H", "2a", 0.3287, 0.6009, 0.7133], ["H", "2a", 0.3941, 0.0994, 0.4307], ["H", "2a", 0.4138, 0.4402, 0.312], ["H", "2a", 0.4294, 0.6352, 0.2449], ["H", "2a", 0.4952, 0.25, 0.5975], ["H", "2a", 0.4994, 0.7556, 0.8463], ["O", "2a", 0.2689, 0.083, 0.4107], ["O", "2a", 0.3124, 0.5979, 0.5281], ["Cl", "2a", 0.4144, 0.7846, 0.0302]]}}, "values": {"formation_energy_eV_per_atom": -0.188, "energy_above_hull_meV_per_atom": 166, "cohesive_energy_eV_per_atom": 4.87, "band_gap_eV": 3.94, "gap_is_direct": false, "least_direct_gap_eV": 3.95, "density_g_per_cm3": 1.43, "volume_Å3_per_atom": 9.08, "magnetic_order": "none", "covalent_groups_of_non_metals_per_formula_unit": {"C14H15ClO2": 1}, "dimensions_of_bonding": 0, "is_polar": true, "nearest_neighbours_Å": {"H–O": 0.98, "C–H": 1.08, "C–O": 1.23, "C–C": 1.39, "C–Cl": 1.74}, "neighbours": {"C1, C6, C10 and C14": "1 H at 1.08 to 1.09 Å and 2 C at 1.39 to 1.40 Å (C–C–C 119 to 121°)", "C2, C3 and C13": "1 H at 1.09 to 1.10 Å and 3 C at 1.50 to 1.55 Å", "C4, C7 and C12": "2 H at 1.09 to 1.10 Å (107° apart) and 2 C at 1.50 to 1.55 Å (C–C–C 109 to 110°)", "C5": "3 C (2 at 1.40 and 1 at 1.50 Å)", "C8": "1 O at 1.23 Å and 2 C at 1.50 Å", "C9": "1 H at 1.10 Å, 1 O at 1.41 Å and 2 C at 1.54 and 1.55 Å", "C11": "2 C at 1.39 Å (121° apart) and 1 Cl at 1.74 Å", "H1, H2, H3, H4, H5, H6, H7, H8, H9, H10, H12, H13, H14 and H15": "1 C at 1.08 to 1.10 Å", "H11": "1 O at 0.98 Å, facing 1 O at 1.74 Å (O–H···O 172°)", "O1": "1 H at 0.98 Å and 1 C at 1.41 Å", "O2": "1 C at 1.23 Å", "Cl": "1 C at 1.74 Å"}, "lowest_mixture_of_other_formulas": [{"formula": "CH4", "space_group": "I-43m", "share_of_atoms": 0.391, "formation_energy_eV_per_atom": -0.258, "structure_is_from": "the Materials Project"}, {"formula": "C", "share_of_atoms": 0.359}, {"formula": "(H3O)Cl·2H2O", "space_group": "Cc", "share_of_atoms": 0.172, "formation_energy_eV_per_atom": -1.036, "structure_is_from": "the Materials Project"}, {"formula": "(H3O)Cl", "space_group": "R3m", "share_of_atoms": 0.078, "formation_energy_eV_per_atom": -0.969, "structure_is_from": "the Materials Project"}], "energy_above_that_mixture_meV_per_atom": 166}, "measured": ["Measured at 100 K: a = 6.538 Å, b = 6.453 Å, c = 14.542 Å and β = 97.29° (Bella et al., Chemical communications (Cambridge, England), 2009; COD 7104159). The relaxed volume is 4.5% smaller. In the measured cell, the relaxed fractional coordinates put the farthest atom 0.37 Å from its measured place."], "notes_on_the_results": {"notes": ["DFT reaches this structure both by itself and after a learned potential has taken the relaxation's first steps. No distortion of lower symmetry was looked for, except any that an order of spins or orbitals brings, so the crystal may be unstable against one.", "The strongest bonds, judged by their lengths, form separate C₁₄H₁₅O₂Cl groups, and the shortest contact between those is H–O at 1.74 Å. Between atoms other than H it is O–O at 2.71 Å.", "No moments survive from a start with parallel spins.", "The band gap is indirect, from a point near k = (0.5, 0.25, −0.5) to the zone-boundary point k = (0.5, 0, −0.5). At their nearest, the two edges' k-points lie 0.25 Å⁻¹ apart. The least direct gap lies at the zone-boundary point k = (0.5, 0, −0.5). Here k is in the reciprocal axes of the conventional cell."]}, "run_times": {"relaxation_and_ground_state": ["The learned potential PET-MAD, first guess at the structure, which DFT may not use (64 atoms): 40 s on 4 vCPUs (AMD EPYC).", "r²SCAN+rVV10 single point, 2 runs (64 atoms, 18 k-points, spin-polarised): 15 to 21 s each on 16 vCPUs (AMD EPYC).", "r²SCAN+rVV10 relaxation, 4 runs (64 atoms): from 19 s (18 k-points, 2 steps) to 52 s (18 k-points, 16 steps) on 16 vCPUs (AMD EPYC), summing to 2.2 min.", "r²SCAN+rVV10 single point with band energies, 3 runs (64 atoms, 18 k-points): from 22 s (bands at 30 k-points) to 26 s (bands at 36 k-points) on 16 vCPUs (AMD EPYC), summing to 74 s.", "Together these used 67 vCPU-minutes."]}}